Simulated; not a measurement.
{"formula": "Mg2Ag9Al4", "space_group": "P-3m1", "property": "orbital make-up of the electronic states", "method": {"name": "r²SCAN, with Löwdin's projections of the states", "program": "our DFT code", "known_error": "In our tests on 61 crystals, our DFT code and VASP agreed within 0.05 eV on a centre and 1 point on a share nine times in ten, but another choice of orbitals often changes a share by 10 to 60% of itself, and typically moves a centre by 0.1 eV, or by 0.3 for an early metal's d and 0.7 for a metal's p."}, "notes": ["Our DFT code projects the states on free atoms' orbitals, made orthogonal by Löwdin's method, and our own script averages over energy, so counts and shares are approximate.", "A shell's centre is the mean energy of the middle 80% of its filled states, over all its element's atoms, and its marks are the means around their 10% and 90% points. Its count includes its share of the bonds, so a formally empty shell has one too.", "Energies are from the Fermi level, and states are counted down to −12 eV, or −17 for Al 3p. A shell may have gaps between its marks, so its centre is a mean and needn't be a level. Weight in a distant band can pull a mark far out, and the centre too.", "Densities of states are of both spins, and are converged to about 5%, except beside narrow peaks and in dips. Those at the Fermi level are averaged over about 0.1 eV, so beside a steep edge they take in its tail."], "caution": "Some of these results are doubtful; see the notes after them.", "values": {"filled_shells": {"Ag 4d": {"electrons_per_atom": 9.8, "centre_eV": -5.46, "lower_mark_eV": -6.6, "upper_mark_eV": -4.1}, "Al 3p": {"electrons_per_atom": 2.9, "centre_eV": -3.37, "lower_mark_eV": -6.8, "upper_mark_eV": -0.6}}, "states_at_the_fermi_level_per_eV_per_atom": 0.24, "mean_states_per_eV_per_atom_in_ranges_from_the_fermi_level": {"−1.5 to 0 eV": 0.27, "−0.3 to 0 eV": 0.24, "0 to 0.3 eV": 0.24, "0 to 1.5 eV": 0.25}, "shares_at_the_fermi_level_percent": {"Al 3p": 47, "Ag 4d": 10, "the rest": 43}, "states_at_the_fermi_level_per_eV_per_atom_of_its_element": {"Ag 4d": 0.041, "Al 3p": 0.42}}, "structure": {"cell": {"a": 4.566, "c": 14.15}, "sites": [["Mg", "2d", "1/3", "2/3", 0.2637], ["Ag", "1a", 0, 0, 0], ["Ag", "2c", 0, 0, 0.1931], ["Ag", "2c", 0, 0, 0.3909], ["Ag", "2d", "1/3", "2/3", 0.0688], ["Ag", "2d", "1/3", "2/3", 0.4618], ["Al", "2d", "1/3", "2/3", 0.6513], ["Al", "2d", "1/3", "2/3", 0.8654]], "relaxed_in": "r²SCAN", "starting_structure": "a calculated one from the Alexandria database"}, "ground_state": {"method": "r²SCAN", "program": "our DFT code", "energy_above_hull_meV_per_atom": 66, "magnetic_order": "none"}, "notes_on_the_results": {"notes": ["Within 1.5 eV of the Fermi level the density of states, per eV and atom and averaged over about 0.1 eV, is highest (0.33) at +1.30 eV. Within 1.5 eV of the Fermi level it is lowest (0.20) at +0.70 eV.", "The rest of the states lies in shells that aren't named, such as most elements' outer s, or in no orbital, as between the atoms. At the Fermi level it is so large that the named shells are a poor description. Most metals' empty p shells aren't projected on, so their neighbours' counts and shares take in part of that weight."]}, "run_times": {"this_property": ["Our DFT code, r²SCAN single point with density of states (15 atoms, 243 k-points, 1,445-point k-mesh for the density of states): 40 s on 16 vCPUs (Intel Xeon)."]}}